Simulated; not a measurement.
{"property": "formation energy and charge levels of a defect in a 2D semiconductor or insulator", "host": "monolayer MoS₂ (2H)", "formula": "MoS2", "defect": "As on a site of Mo", "symbol": "As_Mo", "series": ["Atoms on a site of Mo, in monolayer MoS₂, with what is put in changing", "Monolayers with As on the site of a cation, with the host changing"], "method": "Plane-wave PAW DFT in our DFT code, on a free-standing monolayer that repeats only in its plane, with no symmetry and no vibrations. r²SCAN+rVV10 made 63 rough relaxations in a cell of 48 sites at one k-point, from different sites, remade bonds, random moves and net spins, and from the lowest neutral shapes among 120 relaxations in the learned potential PET-MAD and in another. r²SCAN+rVV10 relaxed the lowest few at each charge in the main cell of 108 sites at Γ, and HSE06, which has no dispersion here, relaxed the lowest few of those, and each charge's shape at the next. r²SCAN+rVV10 also tried HSE06's lowest. rev-vdW-DF2 relaxed only r²SCAN+rVV10's lowest, or failing that HSE06's. Each of these three functionals has its own lattice, which is held. Forces were brought under 0.025 eV/Å. The charges from −2 to +2 were tried. The screened hybrid is a single point on HSE06's structure. It is r²SCAN with a share of exact exchange that follows the sheet's calculated screening, from 6% at short range to 100% at long range. Spin–orbit coupling is only in the values that name it, which are single points with any moment along the normal. Each listed charge's lowest state in the main cell was tested by our DFT code's search for lower electronic states. A charged cell is corrected to a lone defect by our own form of the dielectric-slab correction (after Komsa and others, Phys. Rev. X 4, 031044), with r²SCAN+rVV10's static polarisabilities and the far atoms' potentials. VASP 6.6.1 repeated r²SCAN+rVV10's structures as single points.", "lab_check_and_known_error": "This kind missed its lab check for levels, sites and ionisation energies, and passed it for the type of doping. The levels were measured by tunnelling in Mo and W dichalcogenides on substrates, while these sheets are free, and are themselves uncertain by 0.1 to 0.35 eV. With spin–orbit shifts added, HSE06's one-electron levels missed 21 measured depths by 0.30 eV on average (14% of the gap, against a mark of 10%), mostly by being shallower, and ordered 87% of clearly different pairs rightly. Its charge transition levels missed 12 by 0.29 eV (15%), the screened hybrid's by 0.27 (14%), and both ordered only 55% rightly. HSE06 had the measured type of doping in 24 of 26 cases, and the site, shape or spin in 10 of 14, some of them measured on thicker crystals, and two hosts' ionisation energies missed by 3% on average. Before doubtful measurements were set aside those were 25 of 29, 10 of 15 and, for three hosts, 6%. No formation energy was checked against a measurement. In r²SCAN+rVV10, and mostly in Mo and W dichalcogenides, a cell about twice as large moved formation energies and levels by 0.02 eV on average (under 1% of the mean energy or gap), though a shallow carrier's can move by 0.2. In that functional VASP repeated 49 formation energies to 0.02 eV on average (0.7% of their mean size), and 99 levels to under 0.01 eV (0.3% of the gap). In 59 cases from across this kind, a search with three times the starts found an HSE06 state that was over 0.1 eV lower (4% of a typical gap) at 10 of 195 charges, by up to 0.85 eV, though at none in a Mo or W dichalcogenide.", "definitions": "A defect counts as named while its guests stay near their sites and no other atom leaves its own by most of a bond. Other defects of the same atoms, such as swaps, weren't searched in full. Charge transition levels are thermodynamic, between the lowest shapes and spins found at each charge, and include the weakly screened energy of charging a sheet in vacuum. Of the band gaps, only the screened hybrid's and G₀W₀'s have that energy too, so a level just beyond another method's edge (a negative depth) can be inside a free sheet's gap. The screened hybrid's depths can be a few tenths of an eV too large, as its gap is mostly wider than G₀W₀'s and lacks spin–orbit coupling. A substrate or a dielectric would narrow the gap, and make donors and acceptors shallower. A carrier spreads over the cell if its mean weight on the outer half of the atoms is over 60% of that on all. A charge that is only such a carrier isn't counted, and a method that doesn't hold a charge has no value for its levels. A defect that is positive at mid-gap acts as a donor, and one that is negative as an acceptor, while a neutral one may still be a deep trap. There two charges are given where a level lies within 0.1 eV, and a neutral defect's spread carrier counts as given up. The screening length is 2π times the in-plane polarisability. One-electron levels are Kohn–Sham eigenvalues above that method's valence band, aligned by the far atoms with no charge correction. They're among the ten bands on either side of the last filled one, less those that spread over the cell. Without spin or spin–orbit coupling each holds two electrons. HSE06's solid reservoirs have r²SCAN+rVV10's cells, which are scaled to its own minimum unless they hold layers, chains or molecules. In a limit that is rich in one of the host's elements, the monolayer sets the other's, and no further compound is considered. A method in which the monolayer is unstable against its elements has no such limits. Heights count from the bent sheet, and nearest atoms are in Å from the defect's middle, with z along the normal. Moments are Hirshfeld's. A small v is a vacancy.", "notes": ["In r²SCAN+rVV10 the level to the charge +2 lies well inside the valence band, and isn't listed."], "host_values": {"lattice_constants_Å": {"HSE06": [3.15], "r²SCAN+rVV10": [3.172], "rev-vdW-DF2": [3.17]}, "bonds_in_HSE06_Å": {"Mo–S": [2.39]}, "band_gap_eV": {"HSE06": 2.22, "screened hybrid": 2.75, "r²SCAN+rVV10": 1.77, "rev-vdW-DF2": 1.73, "r²SCAN+rVV10 with spin–orbit coupling": 1.73, "G₀W₀ from r²SCAN, on HSE06's structure": 2.49}, "valence_band_from_the_vacuum_eV": {"HSE06": -6.38, "screened hybrid": -6.66, "r²SCAN+rVV10": -6.16, "rev-vdW-DF2": -6.16, "r²SCAN+rVV10 with spin–orbit coupling": -6.12}, "static_screening_length_in_r²SCAN+rVV10_Å": 42.2, "formation_energy_eV_per_formula_unit": {"HSE06": -2.92, "r²SCAN+rVV10": -2.78, "rev-vdW-DF2": -2.68}}, "formation_energy_when_neutral_eV": {"from solid As (R-3m) and bcc Mo": {"HSE06": 6.15, "r²SCAN+rVV10": 5.79, "rev-vdW-DF2": 5.53, "r²SCAN+rVV10 in VASP": 5.79}, "on the two limits": "They are lower bounds, since a guest's own compounds with the host's elements may form first, which can raise them by several eV.", "Mo-rich, with As from solid As (R-3m)": {"HSE06": 6.15, "r²SCAN+rVV10": 5.79, "rev-vdW-DF2": 5.53}, "S-rich, with As from solid As (R-3m)": {"HSE06": 3.23, "r²SCAN+rVV10": 3.02, "rev-vdW-DF2": 2.86}}, "charge_with_the_Fermi_level_at_mid_gap": {"HSE06": "0 or -1", "screened hybrid": "0 or -1", "r²SCAN+rVV10": "0 or -1", "rev-vdW-DF2": "0 or -1"}, "charges_stable_within_the_gap": {"HSE06": [1, 0, -1], "screened hybrid": [1, 0, -1]}, "charge_transition_levels": [{"transition": "(+1/0)", "from_the_vacuum_eV": {"HSE06": -6.12, "screened hybrid": -6.11, "r²SCAN+rVV10": -6.11, "rev-vdW-DF2": -6.16, "r²SCAN+rVV10 with spin–orbit coupling": -6.11, "r²SCAN+rVV10 in VASP": -6.12}, "above_the_valence_band_eV": {"HSE06": 0.26, "screened hybrid": 0.55, "r²SCAN+rVV10": 0.05, "rev-vdW-DF2": 0.0, "r²SCAN+rVV10 with spin–orbit coupling": 0.01}, "below_the_conduction_band_eV": {"HSE06": 1.96, "screened hybrid": 2.2, "r²SCAN+rVV10": 1.72, "rev-vdW-DF2": 1.72, "r²SCAN+rVV10 with spin–orbit coupling": 1.72}}, {"transition": "(0/-1)", "from_the_vacuum_eV": {"HSE06": -5.27, "screened hybrid": -5.24, "r²SCAN+rVV10": -5.24, "rev-vdW-DF2": -5.3, "r²SCAN+rVV10 with spin–orbit coupling": -5.24, "r²SCAN+rVV10 in VASP": -5.25}, "above_the_valence_band_eV": {"HSE06": 1.1, "screened hybrid": 1.42, "r²SCAN+rVV10": 0.92, "rev-vdW-DF2": 0.86, "r²SCAN+rVV10 with spin–orbit coupling": 0.89}, "below_the_conduction_band_eV": {"HSE06": 1.12, "screened hybrid": 1.33, "r²SCAN+rVV10": 0.85, "rev-vdW-DF2": 0.87, "r²SCAN+rVV10 with spin–orbit coupling": 0.84}}, {"transition": "(-1/-2)", "from_the_vacuum_eV": {"HSE06": -3.69, "screened hybrid": -3.74, "r²SCAN+rVV10": -3.73, "rev-vdW-DF2": -3.82, "r²SCAN+rVV10 with spin–orbit coupling": -3.73, "r²SCAN+rVV10 in VASP": -3.75}, "above_the_valence_band_eV": {"HSE06": 2.68, "screened hybrid": 2.92, "r²SCAN+rVV10": 2.43, "rev-vdW-DF2": 2.34, "r²SCAN+rVV10 with spin–orbit coupling": 2.39}, "below_the_conduction_band_eV": {"HSE06": -0.46, "screened hybrid": -0.17, "r²SCAN+rVV10": -0.66, "rev-vdW-DF2": -0.61, "r²SCAN+rVV10 with spin–orbit coupling": -0.66}}], "agreement_of_the_methods": "HSE06, r²SCAN+rVV10 and rev-vdW-DF2 agree on the sign of the formation energy from the elements, and span 0.62 eV, or 10% of the largest. HSE06, screened hybrid, r²SCAN+rVV10 and rev-vdW-DF2 agree on its charge at mid-gap, though a level lies close to there. From the vacuum, the 4 functionals' (+1/0) levels span 0.05 eV, or 2% of HSE06's gap. From the vacuum, the 4 functionals' (0/-1) levels span 0.06 eV, or 3% of HSE06's gap. From the vacuum, the 4 functionals' (-1/-2) levels span 0.13 eV, or 6% of HSE06's gap.", "states": [{"charge": 1, "method": "HSE06", "net_spin_μB": 2, "structure": "One As lies on a site of Mo, with 6 S at 2.44 Å and 6 Mo at 3.26 Å.", "largest_moments_μB": ["Mo 0.30", "Mo 0.30", "Mo 0.30", "Mo 0.30", "Mo 0.30", "Mo 0.30"], "Bader_charges_e": ["As +1.04"], "one_electron_levels_in_the_gap_eV": {"HSE06": ["0.09 (×2): up, filled, 70% on Mo, 29% on S", "1.34: up, empty, 67% on S, 24% on Mo, 9% on As", "1.86: up, empty, 76% on Mo, 24% on S", "0.86 (×2): down, empty, 64% on Mo, 33% on S", "1.68: down, empty, 57% on S, 37% on Mo, 6% on As"], "r²SCAN+rVV10 with spin–orbit coupling": ["0.09: filled", "0.40: empty", "0.46: empty", "0.88: empty", "1.13: empty", "1.43: empty", "1.72: empty"]}, "charge_correction_eV": 0.76, "nearest_atoms": ["As 0.00 0.00 0.00", "S 1.66 -0.96 1.51", "S 1.66 -0.96 -1.51", "S -1.66 -0.96 -1.51", "S 0.00 1.91 1.51", "S 0.00 1.91 -1.51", "S -1.66 -0.96 1.51", "Mo 1.65 -2.80 0.00", "Mo 3.25 -0.03 0.00", "Mo 1.60 2.83 0.00", "Mo -1.60 2.84 0.00", "Mo -3.26 -0.03 0.00", "Mo -1.66 -2.80 0.00"], "next_states_found": [{"higher_by_eV": {"HSE06": 0.06}, "net_spin_μB": 0, "structure": "One As lies on a site of Mo, with 6 S at 2.43 (×4) and 2.45 (×2) Å and 6 Mo at 3.25 (×4) and 3.28 (×2) Å. Its moments are opposed (a broken-symmetry state), so this isn't a true gap between multiplets."}, {"higher_by_eV": {"HSE06": 0.18}, "net_spin_μB": 0, "structure": "One As lies 0.31 Å sideways from a site of Mo, with 4 S at 2.39 Å and 3 Mo at 2.95 (×2) and 3.27 Å. From it, that site's other neighbours are 2 S at 2.75 Å."}]}, {"charge": 0, "method": "HSE06", "net_spin_μB": 1, "structure": "One As lies 0.09 Å sideways from a site of Mo, with 6 S at 2.40 (×4) and 2.51 (×2) Å and 4 Mo at 3.15 (×2) and 3.25 (×2) Å.", "largest_moments_μB": ["Mo 0.31", "Mo 0.31", "Mo 0.17", "Mo 0.17"], "Bader_charges_e": ["As +1.05"], "one_electron_levels_in_the_gap_eV": {"HSE06": ["0.23: up, filled, 69% on Mo, 30% on S", "0.32: up, filled, 65% on Mo, 33% on S", "1.54: up, empty, 65% on S, 26% on Mo, 8% on As", "2.08: up, empty, 77% on Mo, 23% on S", "0.00: down, filled, 56% on Mo, 38% on S, 6% on As", "0.36: down, filled, 61% on Mo, 35% on S", "1.00: down, empty, 65% on Mo, 32% on S", "1.73: down, empty, 58% on S, 35% on Mo, 6% on As"], "r²SCAN+rVV10 with spin–orbit coupling": ["0.13: filled", "0.18: filled", "0.24: filled", "0.62: empty", "1.07: empty", "1.22: empty", "1.61: empty"]}, "nearest_atoms": ["As 0.00 0.00 0.00", "S -1.66 -0.85 -1.51", "S 1.67 -0.85 -1.51", "S 1.67 -0.85 1.51", "S -1.66 -0.85 1.51", "S 0.00 2.01 1.50", "S 0.00 2.01 -1.50", "Mo -1.60 -2.71 0.00", "Mo 1.60 -2.71 0.00", "Mo -3.25 0.05 0.00", "Mo 3.26 0.05 0.00", "Mo -1.59 2.94 0.00", "Mo 1.60 2.94 0.00"]}, {"charge": -1, "method": "HSE06", "net_spin_μB": 0, "structure": "One As lies on a site of Mo, with 6 S at 2.41 Å and 6 Mo at 3.24 Å.", "Bader_charges_e": ["As +1.12"], "one_electron_levels_in_the_gap_eV": {"HSE06": ["0.02: filled, 60% on Mo, 34% on S, 6% on As", "0.53 (×2): filled, 65% on Mo, 32% on S", "1.77: empty, 64% on S, 28% on Mo, 8% on As"], "r²SCAN+rVV10 with spin–orbit coupling": ["0.43 (×2): filled", "0.50 (×2): filled", "1.30 (×2): empty"]}, "charge_correction_eV": 0.74, "nearest_atoms": ["As 0.00 0.00 -0.01", "S -0.01 1.90 1.49", "S 1.64 -0.95 1.49", "S 1.64 -0.95 -1.50", "S -1.65 -0.95 1.49", "S -0.01 1.90 -1.50", "S -1.65 -0.95 -1.50", "Mo 3.24 -0.01 0.00", "Mo 1.62 -2.80 0.00", "Mo 1.61 2.82 0.00", "Mo -1.64 -2.80 0.00", "Mo -1.62 2.82 0.00", "Mo -3.25 -0.01 0.00"]}, {"charge": -2, "method": "HSE06", "net_spin_μB": 1, "structure": "One As lies on a site of Mo, with 6 S at 2.45 Å and 6 Mo at 3.23 Å.", "largest_moments_μB": ["S 0.10", "S 0.10", "S 0.10", "S 0.10", "S 0.10", "S 0.10", "As 0.06"], "Bader_charges_e": ["As +1.07"], "one_electron_levels_in_the_gap_eV": {"HSE06": ["0.17: up, filled, 59% on Mo, 34% on S, 6% on As", "0.62 (×2): up, filled, 63% on Mo, 34% on S", "1.38: up, filled, 63% on S, 29% on Mo, 7% on As", "0.24: down, filled, 60% on Mo, 33% on S, 7% on As", "0.79 (×2): down, filled, 63% on Mo, 34% on S", "1.98: down, empty, 64% on S, 29% on Mo, 7% on As"], "r²SCAN+rVV10 with spin–orbit coupling": ["0.12: filled", "0.19: filled", "0.57: filled", "0.63: filled", "0.69: filled", "0.75: filled", "1.28: filled", "1.52: empty"]}, "charge_correction_eV": 3.06, "nearest_atoms": ["As 0.00 0.00 0.01", "S -1.66 -0.96 -1.53", "S -0.01 1.91 -1.54", "S 1.65 -0.96 1.54", "S 1.65 -0.96 -1.54", "S -0.01 1.91 1.54", "S -1.66 -0.96 1.54", "Mo 3.23 -0.01 0.00", "Mo 1.60 2.80 0.00", "Mo 1.62 -2.80 0.00", "Mo -3.24 -0.01 0.00", "Mo -1.63 -2.80 0.00", "Mo -1.61 2.80 0.00"]}], "run_times": ["r²SCAN+rVV10 single point in our DFT code (48 atoms): 16 s on 4 vCPUs (AMD EPYC).", "r²SCAN+rVV10 rough relaxations of the search, up to eight in turn, in our DFT code, 17 runs (48 atoms): 39 to 1,345 s each on 4 vCPUs (AMD EPYC 9755).", "relaxations with a learned potential, and not DFT (48 atoms): 3 s on one shared H100.", "relaxations with the learned potential PET-MAD, and not DFT (48 atoms): 81 s on 16 vCPUs (Intel Xeon).", "r²SCAN+rVV10 single point in our DFT code, 6 runs (108 atoms): 25 to 113 s each on 16 vCPUs (AMD EPYC, AMD EPYC 9755, Intel Xeon 6975P-C).", "r²SCAN+rVV10 relaxation in our DFT code, 7 runs (108 atoms): 77 to 229 s each on 16 vCPUs (AMD EPYC 9755, Intel Xeon 6975P-C).", "HSE06 single point in our DFT code (108 atoms): 13 s on one H200.", "HSE06 relaxation in our DFT code, 7 runs (108 atoms): 14 to 26 s each on one H100.", "HSE06 search for a lower electronic state in our DFT code, 4 runs (108 atoms): 32 to 46 s each on one H100.", "r²SCAN+rVV10 search for a lower electronic state in our DFT code, 5 runs (108 atoms): 300 to 1,434 s each on 16 vCPUs (AMD EPYC 9755, Intel Xeon 6975P-C).", "screened hybrid single point in our DFT code (108 atoms): 22 s on one H200.", "screened hybrid single point with a search for a lower electronic state in our DFT code, 4 runs (108 atoms): 38 to 76 s each on one H100.", "rev-vdW-DF2 single point in our DFT code (108 atoms): 21 s on 16 vCPUs (AMD EPYC).", "rev-vdW-DF2 relaxation with a search for a lower electronic state in our DFT code, 4 runs (108 atoms): 70 to 262 s each on 16 vCPUs (AMD EPYC 9755, Intel Xeon 6975P-C).", "r²SCAN+rVV10 spin–orbit single point in our DFT code (108 atoms): 10 s on one H200.", "r²SCAN+rVV10 spin–orbit single point with a search for a lower electronic state in our DFT code, 4 runs (108 atoms): 20 to 74 s each on one H100."]}